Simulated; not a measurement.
{"formula": "Ba3ScNp2O9", "space_group": "Cm", "property": "magnetic ground state among collinear orders", "method": {"name": "r²SCAN", "program": "dft", "known_error": "On compounds of Ce, Yb and the actinides in our tests, it told rightly whether a magnet has a net moment or is an antiferromagnet in 29 of 41, and gave moments to 30 of 43 that have no magnetic order."}, "notes": ["The moments are spins alone, and a site's is that within a sphere whose radius is about 0.4 of its atom's shortest bond.", "A label such as Np1 counts that element's sites, in the structure's order.", "A partly filled 5f shell has several states in r²SCAN, and a calculation can end in one that is up to 0.1 eV per atom above the lowest, with another gap and another ranking of the magnetic orders. An order of the 5f electrons can distort a crystal far more here than it really does: in our tests it strained a cubic one by 3.5%.", "The moments on neptunium are the spins alone, without the orbital moment, which opposes the spin and is usually as large or larger. The real moments on neptunium, and their order, may be quite different, or they may vanish.", "The fillings of the 5f orbitals in these states weren't compared, so some of the difference between them may not be a coupling of the spins.", "r²SCAN puts the filled 5f levels of neptunium too high and the empty ones too low, so the real gap may be much wider than r²SCAN's, as it was by 1.5 to 2 eV in our tests of three dioxides."], "caution": "Some of these results are doubtful; see the notes after them.", "structure": {"cell": {"a": 10.546, "b": 6.072, "c": 7.482, "beta": 90.35}, "sites": [["Ba", "2a", 0, 0, 0], ["Ba", "2a", 0.331, 0, 0.3109], ["Ba", "2a", 0.6644, 0, 0.6558], ["Sc", "2a", 0.6638, 0, 0.1578], ["Np", "2a", 0.0005, 0, 0.4805], ["Np", "2a", 0.3327, 0, 0.8298], ["O", "2a", 0.1846, 0, 0.6385], ["O", "2a", 0.4871, 0, 0.0042], ["O", "2a", 0.8265, 0, 0.3154], ["O", "4b", 0.0823, 0.2547, 0.3131], ["O", "4b", 0.2368, 0.2513, 0.9798], ["O", "4b", 0.4297, 0.2455, 0.6725]], "relaxed_in": "r²SCAN", "starting_structure": "a calculated one from the Alexandria database"}, "values": {"magnetic_order": "ferrimagnetic", "kind_of_order_is_decided_in_this_method": true, "net_moment_μB_per_formula_unit": 1.0, "magnetisation_T": 0.049, "site_moments_μB": {"Np1": 2.52, "Np2": -1.74, "O2": 0.05}, "list_of_orders_from_another_structure_or_filling": [{"order": "spins opposed in all of the Np1–Np2 pairs at 4.36 Å, none at 4.39 Å and none at 6.00 Å", "energy_meV_per_magnetic_atom": -6.3}, {"order": "parallel spins", "energy_meV_per_magnetic_atom": 0}, {"order": "spins opposed in none of the Np1–Np2 pairs at 4.36 Å, half at 4.39 Å and half at 6.00 Å", "energy_meV_per_magnetic_atom": 1.3}, {"order": "spins opposed in all of the Np1–Np2 pairs at 4.36 Å, all at 4.39 Å and none at 6.00 Å", "energy_meV_per_magnetic_atom": 4.2}]}, "ground_state": {"method": "r²SCAN", "program": "dft", "energy_above_hull_meV_per_atom": 22}, "notes_on_the_results": {"notes": ["By their coarse meshes of k-points, the list's energies can be several meV off.", "The runs in the list of orders had another structure, spin state or filling of the orbitals than the ground state, so their energies don't measure the coupling of its spins.", "The crystal's relaxation began in space group P-3m1 with 15 atoms in the primitive cell, and didn't keep that symmetry.", "Spins are opposed in all of the Np1–Np2 pairs at 4.36 Å and in all at 4.39 Å. The pairs that O bridges at over 140° are Np–O–Np at 4.36 Å (169°) and 4.39 Å (170°), all opposed.", "This is the lowest state found from 20 collinear starts. The list's distances and energies, per Np, are from rougher runs with fewer k-points, on one structure close to the final one. The order that ends lowest has all at 4.36 Å, all at 4.39 Å and all at 6.00 Å opposed. With the two compared states relaxed and with the full k-points, this state lies 46 meV per Np below parallel spins. The order that is lowest in the list ends 27 meV per Np above this one. The list leaves out further states, from +57 up.", "The starting structure's symmetry leaves electrons in a partly filled degenerate level, so strains that split it were tried too, and led to this state.", "Parallel spins gain 94 meV per Np on leaving the crystal's symmetry, under which the electrons share a degenerate level's orbitals equally. That comes from filling some of those orbitals rather than others, together with the distortion, and mostly from the filling if the atoms hardly move. The comparison of the orders allows for it.", "Spin–orbit coupling, which the search of orders leaves out, splits an f shell's levels by itself, so the real crystal may gain nothing by distorting.", "Its bands and formation energy have no values with spin–orbit coupling, since the further runs for that didn't find the crystal's gap again, even without the coupling.", "The sizes of their spin moments in μB with the coupling, and in brackets without it, are: Np 1.60 to 2.36 (1.74 to 2.51), net 0.96 (1.00) per formula unit."]}}